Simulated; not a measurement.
{"material": "amorphous Sn₃₄Ga₃₃In₃₃ oxide", "nominal_atomic_percent": {"Ga": 12.36, "In": 12.36, "O": 62.55, "Sn": 12.73}, "how_its_cells_were_made": "The learned potential PET-MAD-S 1.6 cooled 6 melts of about 100 atoms (starting temperature 3600 to 4100 K) at 80 to 91 K/ps, with its pressure corrected to DFT's, to 45% of their starting temperature, and then to 300 K in a few ps. VASP, in r²SCAN+rVV10 without spin, then relaxed each glass's atoms and volume at 0 K. Springs kept the hot anions from pairing. So fast a quench leaves more disorder than a real glass has, and the composition may really crystallise or unmix.", "cell": "Number 1 of 6. One cell's values scatter about the glass's.", "atoms_in_the_cell": {"Ga": 12, "In": 12, "O": 62, "Sn": 13}, "structure": {"method": "A learned potential's quench, last relaxed in r²SCAN+rVV10 by our DFT code.", "cubic_cell_side_angstrom": 10.737, "positions_angstrom": {"Ga": [[1.2, 5.66, 2.61], [5.91, 0.54, 2.02], [0.47, 0.72, 3.68], [4.23, 2.25, 10.38], [3.13, 2.34, 2.41], [2.05, 4.55, 10.51], [4.32, 5.96, 1.75], [9.94, 3.81, 9.93], [7.95, 5.56, 5.32], [8.78, 5.82, 8.14], [0.27, 10.56, 6.87], [2.53, 3.81, 4.9]], "In": [[3.36, 1.45, 7.15], [3.06, 9.62, 3.4], [5.9, 10.62, 5.21], [5.97, 7.34, 9.21], [0.44, 6.66, 5.55], [1.04, 1.36, 9.7], [9.17, 6.33, 0.75], [8.98, 9.1, 9.56], [5.89, 3.74, 4.15], [3.41, 8.87, 7.32], [8.09, 2.08, 6.08], [6.87, 3.74, 1.1]], "O": [[6.96, 5.58, 8.74], [7.62, 7.86, 10.74], [10.11, 2.18, 0.04], [7.7, 0.01, 6.51], [10.55, 7.75, 1.43], [9.24, 3.94, 8.17], [3.91, 2.98, 3.99], [5.09, 0.57, 9.77], [5.22, 4.39, 2.15], [6.92, 2.05, 7.9], [1.93, 2.32, 5.99], [2.26, 0.91, 3.26], [8.06, 6.78, 6.7], [6.55, 1.79, 4.67], [7.1, 8.91, 8.22], [5.58, 3.47, 10.06], [9.9, 2.82, 5.45], [5.75, 9.69, 1.02], [5.37, 6.73, 0.45], [7.83, 3.84, 3.11], [1.43, 8.41, 9.74], [0.36, 5.39, 10.41], [9.88, 9.22, 7.57], [9.53, 7.06, 9.4], [8.0, 0.18, 9.91], [10.53, 5.99, 7.4], [4.42, 1.44, 1.37], [0.95, 3.45, 9.06], [2.07, 10.43, 7.3], [3.73, 8.76, 5.17], [7.17, 4.06, 6.23], [9.64, 5.34, 4.74], [1.58, 4.73, 6.29], [2.2, 0.06, 0.11], [1.31, 3.93, 3.51], [10.64, 1.36, 7.86], [4.81, 7.02, 7.14], [9.62, 8.19, 4.96], [2.7, 5.64, 9.11], [4.9, 0.03, 7.06], [3.0, 1.95, 9.05], [6.58, 8.61, 5.18], [4.32, 8.67, 9.22], [10.5, 0.05, 5.17], [7.21, 1.67, 1.43], [2.01, 7.29, 7.13], [2.55, 5.71, 1.34], [0.62, 9.75, 2.78], [4.9, 7.39, 2.92], [3.02, 8.81, 1.48], [8.4, 10.03, 2.29], [3.69, 5.57, 5.12], [1.28, 7.07, 3.75], [10.29, 5.04, 2.06], [4.38, 3.83, 7.31], [8.12, 7.22, 2.58], [10.02, 1.77, 2.73], [10.31, 10.26, 0.06], [6.37, 5.8, 4.47], [5.01, 10.5, 3.4], [8.42, 4.53, 0.04], [2.67, 3.06, 0.69]], "Sn": [[6.5, 7.96, 1.68], [9.81, 3.71, 3.49], [8.99, 0.81, 1.01], [0.32, 3.26, 7.1], [5.05, 7.18, 4.98], [8.26, 8.76, 6.38], [4.0, 9.89, 10.73], [3.31, 5.58, 7.15], [6.2, 3.87, 8.12], [6.57, 0.17, 8.48], [1.11, 9.17, 0.8], [0.87, 6.77, 8.89], [9.63, 8.6, 3.04]]}}, "density": {"method": "The volume that VASP's r²SCAN+rVV10 gave after the learned potential's quench.", "known_error": "It was 4% from the measured density (root mean square) in 45 oxide glasses and dense films.", "g_per_cm3": 6.37}, "thermal_conductivity": {"method": "Calculated by the harmonic theory of Allen and Feldman, in r²SCAN+rVV10 without spin, by our plane-wave PAW DFT code. That relaxed the cell's atoms again at its volume, to 0.003 eV/Å, and found its force constants by perturbation theory, at 500 eV and Γ. They were interpolated to 4×4×4 wavevectors, with the long-ranged forces of the Born charges. A mode's diffusivity sums its couplings to the others by the heat flux, and we gave that sum's delta function a Gaussian's standard deviation of 1.1 meV, which is four spacings of the lower half of the modes. The modes have Bose–Einstein statistics, and the structure is frozen at every temperature. Anharmonicity, the long free paths of sound waves, any electrons' heat and a film's interfaces are left out.", "known_error": "It usually reads low, and it failed its check on films. For about 55 bulk oxide glasses at room temperature, it gave a median 0.8 of the measured value, and 0.65 to 1.1 for eight in ten. About a quarter of those were measured as diffusivities, which we multiplied by our own heat capacities. For 19 oxide and nitride films the median was 0.8 too, but that range was 0.5 to 1.6, and it predicted the changes between one laboratory's films no better than assuming none. In–Zn and In–Ga–Zn oxides read 0.45 to 0.75, and no oxide of Hf or Zr could be checked. Other temperatures are nearly unchecked, and the cold values can be much lower still, as Si₃N₄'s was at 100 K.", "at_300_k_w_per_m_k": 0.789, "along_x_y_and_z_at_300_k_w_per_m_k": [0.776, 0.78, 0.809], "by_temperature_w_per_m_k": {"100 K": 0.438, "150 K": 0.576, "200 K": 0.672, "250 K": 0.74, "300 K": 0.789, "400 K": 0.848, "500 K": 0.881, "600 K": 0.901}}, "dielectric_response": {"method": "Perturbation theory in r²SCAN+rVV10 by our DFT code, on a shifted 2×2×2 mesh, with the ions' part from the harmonic modes at Γ. One soft mode can dominate that part in a cell.", "known_error": "These weren't themselves checked against measurements. In 356 oxide cells both constants were a median 2% above those of a method in VASP, whose static constant erred by about 25% against measured oxides. That one was 1.6 to 1.8 times too high for five of nine films with much La or Zr, and only 0.4 to 0.6 of the four highest measured constants, those of Nb₂O₅, SrTa₂O₆, LaLuO₃ and a bismuth borate.", "electronic_dielectric_constant": 4.21, "static_dielectric_constant": 14.2, "mean_born_charges_e": {"Ga": 3.0, "In": 3.33, "O": -2.08, "Sn": 4.06}}, "run_times": ["r²SCAN+rVV10 relaxation, perturbation theory with a field and Allen–Feldman sums in our DFT code (99 atoms): 600 s on 16 vCPUs (AMD EPYC)."]}